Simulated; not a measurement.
{"formula": "C18H8F6N2", "space_group": "P2_1/c", "property": "orbital make-up of the electronic states", "method": {"name": "r²SCAN+rVV10, with Löwdin's projections of the states", "program": "our DFT code", "known_error": "In our tests on 61 crystals, our DFT code and VASP agreed within 0.05 eV on a centre and 1 point on a share nine times in ten, but another choice of orbitals often changes a share by 10 to 60% of itself, and typically moves a centre by 0.1 eV, or by 0.3 for an early metal's d and 0.7 for a metal's p."}, "notes": ["Our DFT code projects the states on free atoms' orbitals, made orthogonal by Löwdin's method, and our own script averages over energy, so counts and shares are approximate.", "A shell's centre is the mean energy of the middle 80% of its filled states, over all its element's atoms, and its marks are the means around their 10% and 90% points. Its count includes its share of the bonds, so a formally empty shell has one too.", "What a shell has below the lowest energy that is counted, as in the 2s bands of N, O and F, is left out, so its count can be short.", "Energies are from the valence-band top, and states are counted down to −12 eV. A shell may have gaps between its marks, so its centre is a mean and needn't be a level. Weight in a distant band can pull a mark far out, and the centre too.", "The shares of the highest filled and the lowest empty state are means over any states that are degenerate with them. Those within 0.3 eV can differ, since a flatter band nearby can outweigh that state.", "The rest of the states lies in shells that aren't named, such as most elements' outer s, or in no orbital, as between the atoms.", "The remaining notes are on the crystal's structure and ground state.", "In a crystal of molecules, the gap in r²SCAN+rVV10 was typically 35 to 45% narrower than by G₀W₀ in our tests."], "structure": {"cell": {"a": 7.763, "b": 11.68, "c": 8.821, "beta": 117.58}, "sites": [["C", "4e", 0.0882, 0.0205, 0.0587], ["C", "4e", 0.1348, 0.5735, 0.8298], ["C", "4e", 0.1641, 0.0201, 0.2459], ["C", "4e", 0.1928, 0.6767, 0.0947], ["C", "4e", 0.2193, 0.0672, 0.0038], ["C", "4e", 0.2138, 0.5723, 0.0067], ["C", "4e", 0.2738, 0.1132, 0.3421], ["C", "4e", 0.3212, 0.0208, 0.6024], ["C", "4e", 0.3497, 0.1138, 0.5185], ["H", "4e", 0.0554, 0.6479, 0.759], ["H", "4e", 0.2981, 0.1863, 0.2787], ["H", "4e", 0.3812, 0.0207, 0.7404], ["H", "4e", 0.4322, 0.1871, 0.5902], ["N", "4e", 0.3354, 0.1058, 0.9711], ["F", "4e", 0.0221, 0.7309, 1.0007], ["F", "4e", 0.2029, 0.6535, 0.2478], ["F", "4e", 0.3332, 0.7551, 0.1225]], "relaxed_in": "r²SCAN+rVV10", "starting_structure": "a measured one from the Crystallography Open Database"}, "values": {"filled_shells": {"C 2p": {"electrons_per_atom": 2.5, "centre_eV": -4.78, "lower_mark_eV": -9.5, "upper_mark_eV": -1.0}, "H 1s": {"electrons_per_atom": 0.7, "centre_eV": -5.41, "lower_mark_eV": -9.3, "upper_mark_eV": -2.9}, "N 2p": {"electrons_per_atom": 3.5, "centre_eV": -3.16, "lower_mark_eV": -4.2, "upper_mark_eV": -1.8}, "F 2p": {"electrons_per_atom": 5.1, "centre_eV": -5.74, "lower_mark_eV": -9.2, "upper_mark_eV": -3.9}}, "shares_within_0.3_eV_of_the_valence_band_top_percent": {"C 2p": 89, "N 2p": 9, "F 2p": 1, "the rest": 1}, "shares_within_0.3_eV_of_the_conduction_band_bottom_percent": {"C 2p": 73, "N 2p": 24, "the rest": 3}, "shares_of_the_highest_filled_state_percent": {"C 2p": 89, "N 2p": 10, "the rest": 1}, "shares_of_the_lowest_empty_state_percent": {"C 2p": 73, "N 2p": 24, "the rest": 3}}, "ground_state": {"method": "r²SCAN+rVV10", "program": "our DFT code", "energy_above_hull_meV_per_atom": 329, "magnetic_order": "none"}, "notes_on_the_results": {"notes": ["The remaining notes are on the crystal's structure and ground state.", "Its volume ends 7% smaller than in the measured structure from which it began. The calculation leaves out thermal and zero-point expansion."]}, "run_times": {"this_property": ["Our DFT code, r²SCAN+rVV10 single point with density of states (68 atoms, 48 k-points, 280-point k-mesh for the density of states): 2.8 min on 16 vCPUs (Intel Xeon)."]}}